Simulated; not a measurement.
{"formula": "La3Ta2P2N4", "space_group": "I4/mmm", "property": "orbital make-up of the electronic states", "method": {"name": "r²SCAN, with Löwdin's projections of the states", "program": "our DFT code", "known_error": "In our tests on 61 crystals, our DFT code and VASP agreed within 0.05 eV on a centre and 1 point on a share nine times in ten, but another choice of orbitals often changes a share by 10 to 60% of itself, and typically moves a centre by 0.1 eV, or by 0.3 for an early metal's d and 0.7 for a metal's p."}, "notes": ["Our DFT code projects the states on free atoms' orbitals, made orthogonal by Löwdin's method, and our own script averages over energy, so counts and shares are approximate.", "A shell's centre is the mean energy of the middle 80% of its filled states, over all its element's atoms, and its marks are the means around their 10% and 90% points. Its count includes its share of the bonds, so a formally empty shell has one too.", "What a shell has below the lowest energy that is counted, as in the 2s bands of N, O and F, is left out, so its count can be short.", "Energies are from the Fermi level, and states are counted down to −12 eV. A shell may have gaps between its marks, so its centre is a mean and needn't be a level. Weight in a distant band can pull a mark far out, and the centre too.", "Densities of states are of both spins, and are converged to about 5%, except beside narrow peaks and in dips. Those at the Fermi level are averaged over about 0.1 eV, so beside a steep edge they take in its tail.", "The rest of the states lies in shells that aren't named, such as most elements' outer s, or in no orbital, as between the atoms. Most metals' empty p shells aren't projected on, so their neighbours' counts and shares take in part of that weight.", "The d shell of La is wide enough to take in part of the neighbours' states, so its weight in the filled states and at the Fermi level can be too high.", "The f shell of La is empty in the free atom, so its count is mixed in from other states, and its weight in the filled states and at the Fermi level depends much on the projection.", "These states are calculated without spin–orbit coupling, which would split Ta 5d."], "structure": {"cell": {"a": 4.141, "c": 22.26}, "sites": [["La", "2a", 0, 0, 0], ["La", "4e", 0, 0, 0.1653], ["Ta", "4e", 0, 0, 0.413], ["P", "4e", 0, 0, 0.3041], ["N", "8g", 0, 0.5, 0.0767]], "relaxed_in": "r²SCAN", "starting_structure": "a calculated one, made by putting other elements into a structure from the Materials Project or the Crystallography Open Database and relaxing it with the learned potential PET-OMat"}, "values": {"filled_shells": {"La 5d": {"electrons_per_atom": 1.6, "centre_eV": -3.58, "lower_mark_eV": -7.6, "upper_mark_eV": -1.7}, "La 4f": {"electrons_per_atom": 0.2, "centre_eV": -2.48, "lower_mark_eV": -4.9, "upper_mark_eV": -1.0}, "Ta 5d": {"electrons_per_atom": 3.0, "centre_eV": -4.14, "lower_mark_eV": -6.2, "upper_mark_eV": -1.9}, "P 3p": {"electrons_per_atom": 3.7, "centre_eV": -2.76, "lower_mark_eV": -4.2, "upper_mark_eV": -1.4}, "N 2p": {"electrons_per_atom": 4.1, "centre_eV": -3.79, "lower_mark_eV": -5.7, "upper_mark_eV": -1.9}}, "states_at_the_fermi_level_per_eV_per_atom": 0.15, "mean_states_per_eV_per_atom_in_ranges_from_the_fermi_level": {"−1.5 to 0 eV": 0.14, "−0.3 to 0 eV": 0.11, "0 to 0.3 eV": 0.28, "0 to 1.5 eV": 0.4}, "shares_at_the_fermi_level_percent": {"Ta 5d": 43, "La 5d": 20, "P 3p": 15, "La 4f": 8, "N 2p": 7, "the rest": 7}, "states_at_the_fermi_level_per_eV_per_atom_of_its_element": {"La 5d": 0.11, "La 4f": 0.044, "Ta 5d": 0.36, "P 3p": 0.13, "N 2p": 0.029}}, "ground_state": {"method": "r²SCAN", "program": "our DFT code", "energy_above_hull_meV_per_atom": 50, "magnetic_order": "none"}, "notes_on_the_results": {"notes": ["Within 1.5 eV of the Fermi level the density of states, per eV and atom and averaged over about 0.1 eV, is highest (0.64) at +1.15 eV. Within 1.5 eV of the Fermi level it is lowest (0.064) at −0.85 eV."]}, "run_times": {"this_property": ["Our DFT code, r²SCAN single point with density of states (11 atoms, 9×9×9 k-mesh, 16×16×16 k-mesh for the density of states): 30 s on 16 vCPUs (AMD EPYC)."]}}